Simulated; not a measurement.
{"formula": "C4H6N2O4", "space_group": "P-1", "property": "relaxed structure and formation energy", "method": {"name": "r²SCAN+rVV10", "program": "dft", "known_error": "On molecular and organic crystals with hydrogen in our tests, none with a Hubbard U, it put 14 formation energies 0.1 eV per atom below their measured enthalpies, and made volumes 5% too small, on average. Its competing phases and elements may have used any of our builds. Put on one zero, their energies agreed within 0.13 meV per atom in nine of ten, but about one magnetic run in fifty ended in another state."}, "notes": ["The hull is built from a list of measured and predicted phases of these elements, in the same method. Most of those were relaxed by a learned potential and then loosely by DFT, which in a few left the potential's cell as it was.", "The formation energy leaves out zero-point energy, which matters with so much hydrogen, and in our tests those of compounds rich in N–H bonds lay 0.06 to 0.19 eV per atom below their measured enthalpies.", "The cohesive energy is relative to free atoms, and not to free molecules.", "An organic compound can lie far above the hull and still keep, since its bonds change only over high barriers.", "The groups are judged by their atoms' distances, and leave out bonds to metals.", "A label such as C1 counts that element's sites, in the structure's order.", "The formation energy is relative to graphite, H₂ molecules, O₂ molecules and N₂ molecules.", "Our list of phases has no other structure of this formula, so none was compared.", "In a crystal of molecules, the gap in r²SCAN+rVV10 was typically 35 to 45% narrower than by G₀W₀ in our tests."], "structure": {"cell": {"a": 5.39, "b": 7, "c": 8.093, "alpha": 69.3, "beta": 87.58, "gamma": 73.84}, "sites": [["C", "2i", 0.0056, 0.3929, 0.249], ["C", "2i", 0.092, 0.5955, 0.2068], ["C", "2i", 0.3358, 0.7574, 0.5885], ["C", "2i", 0.382, 0.783, 0.0648], ["H", "2i", 0.0926, 0.9446, 0.7027], ["H", "2i", 0.2275, 0.9203, 0.9868], ["H", "2i", 0.268, 0.4776, 0.6064], ["H", "2i", 0.3402, 0.0472, 0.5906], ["H", "2i", 0.4313, 0.8045, 0.185], ["H", "2i", 0.4517, 0.2443, 0.0131], ["O", "2i", 0.0218, 0.2615, 0.7431], ["O", "2i", 0.1099, 0.2537, 0.1905], ["O", "2i", 0.2954, 0.5927, 0.1115], ["O", "2i", 0.4734, 0.277, 0.4996], ["N", "2i", 0.1986, 0.6047, 0.6466], ["N", "2i", 0.252, 0.928, 0.6328]], "relaxed_in": "r²SCAN+rVV10", "before_relaxation": {"source": "a measured one from the Crystallography Open Database", "space_group": "P-1", "cell": {"a": 5.503, "b": 7.058, "c": 8.272, "alpha": 70.11, "beta": 85.81, "gamma": 74.09}, "sites": [["C", "2i", 0.0011, 0.3947, 0.2489], ["C", "2i", 0.0861, 0.5959, 0.2072], ["C", "2i", 0.3357, 0.7575, 0.5877], ["C", "2i", 0.3777, 0.7793, 0.0664], ["H", "2i", 0.104, 0.942, 0.698], ["H", "2i", 0.2446, 0.8994, 0.9996], ["H", "2i", 0.266, 0.491, 0.614], ["H", "2i", 0.333, 0.025, 0.594], ["H", "2i", 0.4179, 0.802, 0.1707], ["H", "2i", 0.4707, 0.2366, 0.003], ["O", "2i", 0.0278, 0.2621, 0.7445], ["O", "2i", 0.105, 0.258, 0.1901], ["O", "2i", 0.2905, 0.5905, 0.1138], ["O", "2i", 0.4758, 0.2752, 0.4997], ["N", "2i", 0.2021, 0.6034, 0.6467], ["N", "2i", 0.2487, 0.9266, 0.6321]]}}, "values": {"formation_energy_eV_per_atom": -0.63, "energy_above_hull_meV_per_atom": 151, "cohesive_energy_eV_per_atom": 4.75, "band_gap_eV": 3.44, "gap_is_direct": false, "least_direct_gap_eV": 3.46, "density_g_per_cm3": 1.77, "volume_Å3_per_atom": 8.56, "magnetic_order": "none", "covalent_groups_of_non_metals_per_formula_unit": {"C4H6N2O4": 1}, "dimensions_of_bonding": 0, "is_polar": false, "nearest_neighbours_Å": {"H–N": 1.01, "C–H": 1.09, "C–O": 1.21}, "neighbours": {"C1": "1 O at 1.22 Å, 1 N at 1.36 Å (O–C–N 126°) and 1 C at 1.53 Å", "C2": "2 O at 1.21 and 1.31 Å (126° apart) and 1 C at 1.53 Å", "C3": "1 O at 1.24 Å and 2 N at 1.32 and 1.40 Å", "C4": "3 H at 1.09 Å and 1 O at 1.45 Å", "H1, H3 and H4": "1 N at 1.01 to 1.02 Å, facing 1 O at 1.85 to 1.96 Å (N–H···O 130 to 175°)", "H2, H5 and H6": "1 C at 1.09 Å", "O1, O2 and O4": "1 C at 1.21 to 1.24 Å", "O3": "2 C at 1.31 and 1.45 Å (114° apart)", "N1": "1 H at 1.02 Å and 2 C at 1.36 and 1.40 Å (C–N–C 127°)", "N2": "2 H at 1.01 and 1.02 Å (120° apart) and 1 C at 1.32 Å"}, "lowest_mixture_of_other_formulas": [{"formula": "NH4HCO3", "space_group": "Pccn", "share_of_atoms": 0.625, "formation_energy_eV_per_atom": -0.965, "structure_is_from": "the Materials Project"}, {"formula": "C3H3O3N3", "space_group": "C2/c", "share_of_atoms": 0.25, "formation_energy_eV_per_atom": -0.711, "structure_is_from": "the Materials Project"}, {"formula": "C", "share_of_atoms": 0.125}], "energy_above_that_mixture_meV_per_atom": 151}, "measured": ["Measured at 150 K: a = 5.503 Å, b = 7.058 Å, c = 8.272 Å, α = 70.11°, β = 85.81° and γ = 74.09° (Lewis et al., CrystEngComm, 2003; COD 7204575). The relaxed volume is 5.7% smaller. In the measured cell, the relaxed fractional coordinates put every atom but H within 0.04 Å of its measured place, and every H within 0.17 Å. A measured place of H is often rough, above all where it was found with X-rays, which hardly see H and put it too near the atom that it is bonded to.", "Measured: volume 9.08 Å³/atom (150 K, diffraction)."], "notes_on_the_results": {"notes": ["DFT reaches this structure both by itself and after a learned potential has taken the relaxation's first steps. No distortion of lower symmetry was looked for, except any that an order of spins or orbitals brings, so the crystal may be unstable against one.", "Its volume ends 6% smaller than in the measured structure from which it began. The calculation leaves out thermal and zero-point expansion.", "The strongest bonds, judged by their lengths, form separate C₄H₆O₄N₂ groups, and the shortest contact between those is H–O at 1.85 Å. Between atoms other than H it is O–N at 2.75 Å.", "The relaxed crystal is itself among the listed phases, and the Materials Project or the COD lists a sample in its space group.", "No moments survive from a start with parallel spins.", "The band gap is indirect, from a point near k = (0.32, 0.46, 0.15) to the zone-boundary point k = (0.5, 0.5, 0.5). The least direct gap lies at the zone-boundary point k = (0.5, 0.5, 0.5). Here k is in the reciprocal axes of the conventional cell."]}, "run_times": {"relaxation_and_ground_state": ["The learned potential PET-MAD, first guess at the structure, which DFT may not use (32 atoms): 23 s on 4 vCPUs (AMD EPYC).", "r²SCAN+rVV10 single point, 2 runs (32 atoms, 36 k-points, spin-polarised): 7 to 10 s each on 16 vCPUs (AMD EPYC).", "r²SCAN+rVV10 relaxation, 4 runs (32 atoms): from 9 s (24 k-points, 9 steps) to 18 s (36 k-points, 14 steps) on 16 vCPUs (AMD EPYC), summing to 57 s.", "r²SCAN+rVV10 single point with band energies, 3 runs (32 atoms, 45 k-points): from 7 s (bands at 45 k-points) to 9 s (bands at 69 k-points) on 16 vCPUs (AMD EPYC), summing to 25 s.", "Together these used 28 vCPU-minutes."]}}